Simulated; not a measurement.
{"material": "RuAl on c-BN(001)", "family": "contacts to nitride semiconductors", "design": {"semiconductor": "c-BN", "face": "(001)", "contact": "RuAl"}, "name": "RuAl on c-BN(001)", "semiconductor": "c-BN", "semiconductor_face": "(001)", "contact": "RuAl", "contact_structure": "CsCl type", "contact_space_group": "Pm-3m", "spin": "none, so any magnetic order is left out", "terminating_element": null, "segregated_element": null, "method": "Periodic cells of alternating semiconductor and contact, each with two interfaces and its own orientation of the contact, which takes the strain. The learned potential PET-MAD chose each cell's endings and arrangement. Our DFT code then relaxed all but the semiconductor's middle in r²SCAN (PAW, 480 eV). A barrier joins r²SCAN's Fermi level to the bulk's HSE06 band edges through the electrostatic potential in that middle, with spin–orbit coupling in the valence edge. It and the interface energy are means of the cell's two interfaces. The interface energy is against the bulk semiconductor and the strained contact, whose strain energy is the learned potential's, at the chemical potentials given, which are in the middle of any range that is left free, and against the pure element for any added atoms. That with no reservoir has each cell at the potentials that favour it least, of those that the two crystals allow. A relaxation has settled once its forces are under 0.12 eV/Å and the next step promises under 0.03 eV, or once they are under 0.35 eV/Å and two steps have gained under 0.03 eV.", "check_against_measurements": {"summary": "This method failed its comparison with measurements on such contacts. Against published electron barriers of 13 contacts on GaN and AlN, it was 1.16 eV off (root mean square), though studies of n-type and p-type layers differ by more than that among themselves. Within one study, the difference between two contacts was 1.00 eV off, which is worse than the 0.42 eV of predicting none. AlGaN₂, BN, most compounds and interface energies are unchecked. That comparison came before the search was made to favour stoichiometric faces, and a rerun of most of its cases was still worse than predicting none. The calculated gaps of GaN and AlN are 3.15 and 5.61 eV, against a measured 3.43 (Liu et al., MRS Proceedings) and 6.02 (Physical Review B 82, 075208, 2010). So these values are this method's, and aren't known to be a real contact's.", "properties": {}}, "notes": ["every interface is clean and at 0 K; the search lets the outer 3 to 4 Å of each crystal mix, which for a reactive metal can take up most or all of the contact, as that may be only 11 Å thick", "the search is short and can miss the lowest arrangement, and the barriers have no image lowering or band bending", "the k-mesh is shifted to leave out the zone's centre, so states at a band's very edge aren't sampled; a negative barrier means that the Fermi level lies in the band, and its size is rough", "VASP supplied the band edges' small steps from the k-mesh to the true extrema, and the spin–orbit shift", "in choosing the cells, any more or less N than a stoichiometric face has was priced at whichever end of the semiconductor's range of chemical potentials favours it least"], "caution": "Some of these results are doubtful; see the notes after them.", "electron_barrier_eV": 2.76, "hole_barrier_eV": 3.02, "hse06_band_gap_eV": 5.78, "interface_energy_J_per_m2": 4.02, "interface_energy_with_no_reservoir_J_per_m2": 4.6, "values_are": "means over the cells", "cells_without_a_result": 0, "barrier_standard_error_eV": 0.7, "barrier_standard_error_is": "from these cells' scatter", "chemical_potentials_against_the_elements_eV": {"B": -1.32, "N": -1.32, "Ru": -0.71, "Al": -0.71}, "cells": [{"contact_face": "(110)", "contact_strains_percent": [4.9, -1.1], "area_angstrom2": 39.2, "formula": "Al21B54N54Ru20", "electron_barrier_eV": 3.46, "hole_barrier_eV": 2.32, "interface_energy_J_per_m2": 4.18, "rough_electron_barriers_at_the_semiconductors_upper_and_lower_faces_from_the_field_in_its_middle_eV": [3.92, 3.01], "k_mesh": [6, 4, 1], "largest_force_eV_per_angstrom": 0.258, "relaxation_settled": true, "thickest_mixed_layer_angstrom": 0.0, "contact_atoms": 41, "contact_atoms_over_3.6_angstrom_from_the_semiconductors": 27, "structure_from_the_learned_potential": {"lattice_angstrom": [[5.11, 0.0, 0.0], [0.0, 7.665, 0.0], [0.371, -0.37, 31.107]], "species": ["Al", "Al", "Ru", "Al", "Ru", "Ru", "Al", "Al", "Al", "Ru", "Ru", "N", "N", "N", "B", "B", "B", "B", "B", "B", "N", "N", "N", "N", "N", "N", "B", "B", "B", "B", "B", "B", "N", "N", "N", "N", "N", "N", "B", "B", "B", "B", "B", "B", "N", "N", "N", "N", "N", "N", "B", "B", "B", "B", "B", "B", "N", "N", "N", "N", "N", "N", "B", "B", "B", "B", "B", "B", "N", "N", "N", "N", "N", "N", "B", "B", "B", "B", "B", "B", "N", "N", "N", "N", "N", "N", "B", "B", "B", "B", "B", "B", "N", "N", "N", "N", "N", "N", "B", "B", "B", "B", "B", "B", "N", "N", "N", "N", "N", "N", "B", "B", "B", "B", "B", "B", "N", "N", "N", "Ru", "Ru", "Ru", "Al", "Al", "Al", "Ru", "Ru", "Al", "Al", "Ru", "Al", "Ru", "Al", "Ru", "Al", "Ru", "Al", "Ru", "Al", "Ru", "Al", "Ru", "Al", "Ru", "Al", "Ru", "Al", "Ru", "Al"], "cartesian_positions_angstrom": [[0.462, 3.014, -11.327], [3.813, 5.56, -11.325], [1.236, 5.615, -11.335], [2.127, 0.506, -11.316], [4.715, 0.489, -11.31], [3.032, 2.991, -11.291], [2.235, 4.329, -9.422], [0.275, 6.817, -9.296], [3.812, 1.667, -9.213], [4.745, 4.287, -9.167], [1.282, 2.028, -9.005], [3.912, 0.064, -8.117], [1.238, 5.179, -8.056], [1.281, 0.149, -8.065], [2.587, 7.654, -7.339], [0.209, 2.56, -7.213], [0.017, 0.079, -7.2], [2.31, 2.499, -7.189], [0.105, 5.105, -7.131], [2.37, 5.092, -7.13], [2.55, 3.796, -6.356], [2.57, 6.367, -6.354], [0.008, 3.81, -6.307], [2.574, 1.288, -6.309], [5.098, 6.395, -6.298], [5.106, 1.334, -6.287], [3.827, 6.391, -5.42], [3.828, 3.815, -5.408], [3.832, 1.306, -5.403], [1.281, 6.395, -5.403], [1.284, 1.285, -5.396], [1.272, 3.821, -5.366], [3.825, 5.109, -4.524], [3.83, 0.004, -4.518], [1.276, 7.667, -4.518], [1.281, 5.107, -4.507], [3.828, 2.564, -4.498], [1.281, 2.557, -4.496], [2.559, 0.0, -3.616], [2.559, 2.558, -3.599], [2.56, 5.11, -3.608], [5.105, 0.001, -3.614], [5.106, 2.556, -3.599], [5.102, 5.109, -3.612], [2.555, 1.278, -2.71], [2.555, 3.832, -2.71], [2.555, 6.387, -2.71], [5.11, 1.278, -2.71], [5.11, 3.832, -2.71], [5.11, 6.387, -2.71], [3.832, 6.387, -1.807], [3.832, 1.278, -1.807], [3.832, 3.832, -1.807], [1.278, 6.387, -1.807], [1.278, 1.278, -1.807], [1.278, 3.832, -1.807], [3.832, 7.665, -0.903], [3.832, 2.555, -0.903], [3.832, 5.11, -0.903], [1.278, 7.665, -0.903], [1.278, 2.555, -0.903], [1.278, 5.11, -0.903], [0.0, 5.11, 0.0], [0.0, 0.0, 0.0], [0.0, 2.555, 0.0], [2.555, 5.11, 0.0], [2.555, 0.0, 0.0], [2.555, 2.555, 0.0], [0.0, 6.387, 0.903], [0.0, 1.278, 0.903], [0.0, 3.832, 0.903], [2.555, 6.387, 0.903], [2.555, 1.278, 0.903], [2.555, 3.832, 0.903], [1.278, 3.832, 1.807], [1.278, 6.387, 1.807], [1.278, 1.278, 1.807], [3.832, 3.832, 1.807], [3.832, 6.387, 1.807], [3.832, 1.278, 1.807], [1.278, 5.11, 2.71], [1.278, 7.665, 2.71], [1.278, 2.555, 2.71], [3.832, 5.11, 2.71], [3.832, 7.665, 2.71], [3.832, 2.555, 2.71], [2.558, 2.559, 3.602], [2.56, 5.11, 3.605], [2.563, -0.003, 3.6], [-0.002, 2.567, 3.624], [-0.003, 5.115, 3.621], [-0.006, 0.001, 3.623], [2.563, 1.277, 4.493], [2.561, 6.388, 4.498], [2.559, 3.833, 4.5], [-0.005, 1.282, 4.528], [5.102, 6.388, 4.528], [5.11, 3.844, 4.529], [1.3, 3.838, 5.406], [1.3, 6.388, 5.403], [1.302, 1.267, 5.398], [3.81, 1.277, 5.425], [3.814, 3.835, 5.427], [3.81, 6.387, 5.43], [1.315, 2.546, 6.266], [1.316, 5.137, 6.304], [1.304, 7.643, 6.308], [3.793, 0.02, 6.33], [3.806, 5.094, 6.333], [3.811, 2.554, 6.35], [0.018, 5.12, 7.187], [5.108, -0.002, 7.19], [0.044, 2.552, 7.194], [2.521, 2.532, 7.24], [2.554, 5.106, 7.266], [2.539, 0.023, 7.283], [5.015, 6.388, 7.996], [0.177, 3.834, 7.988], [0.121, 1.281, 7.995], [1.998, 3.88, 9.034], [1.915, 1.278, 9.083], [3.264, 6.352, 9.204], [0.866, 6.524, 9.532], [4.275, 1.155, 9.533], [4.422, 4.027, 9.556], [3.36, 2.658, 11.284], [1.63, 5.124, 11.377], [2.536, 0.065, 11.449], [0.817, 2.607, 11.445], [-0.002, 0.079, 11.506], [4.174, 5.34, 11.653], [5.063, 3.912, 13.539], [2.51, 3.909, 13.527], [1.666, 1.375, 13.526], [4.203, 1.41, 13.536], [3.332, 6.514, 13.6], [0.81, 6.448, 13.576], [3.358, 2.66, 15.627], [0.806, 2.648, 15.622], [5.054, 0.104, 15.62], [2.497, 0.117, 15.653], [1.66, 5.194, 15.634], [4.215, 5.202, 15.642], [1.651, 1.382, 17.709], [4.204, 1.38, 17.692], [3.352, 6.486, 17.74], [0.794, 6.5, 17.678], [5.075, 3.924, 17.718], [2.523, 3.917, 17.715]]}, "structure_relaxed_in_r2scan": {"lattice_angstrom": [[5.11, 0.0, 0.0], [0.0, 7.665, 0.0], [0.351, -0.439, 31.171]], "species": ["Al", "Al", "Ru", "Al", "Ru", "Ru", "Al", "Al", "Al", "Ru", "Ru", "N", "N", "N", "B", "B", "B", "B", "B", "B", "N", "N", "N", "N", "N", "N", "B", "B", "B", "B", "B", "B", "N", "N", "N", "N", "N", "N", "B", "B", "B", "B", "B", "B", "N", "N", "N", "N", "N", "N", "B", "B", "B", "B", "B", "B", "N", "N", "N", "N", "N", "N", "B", "B", "B", "B", "B", "B", "N", "N", "N", "N", "N", "N", "B", "B", "B", "B", "B", "B", "N", "N", "N", "N", "N", "N", "B", "B", "B", "B", "B", "B", "N", "N", "N", "N", "N", "N", "B", "B", "B", "B", "B", "B", "N", "N", "N", "N", "N", "N", "B", "B", "B", "B", "B", "B", "N", "N", "N", "Ru", "Ru", "Ru", "Al", "Al", "Al", "Ru", "Ru", "Al", "Al", "Ru", "Al", "Ru", "Al", "Ru", "Al", "Ru", "Al", "Ru", "Al", "Ru", "Al", "Ru", "Al", "Ru", "Al", "Ru", "Al", "Ru", "Al"], "cartesian_positions_angstrom": [[0.446, 3.07, -11.374], [3.802, 5.594, -11.378], [1.224, 5.707, -11.388], [2.102, 0.591, -11.337], [4.704, 0.574, -11.394], [3.017, 3.028, -11.295], [2.278, 4.469, -9.466], [0.204, 6.938, -9.346], [3.795, 1.676, -9.216], [4.754, 4.404, -9.258], [1.24, 2.115, -8.991], [3.895, 0.067, -8.125], [1.248, 5.146, -8.067], [1.277, 0.15, -8.093], [2.578, 7.661, -7.339], [0.186, 2.536, -7.182], [0.011, 0.073, -7.212], [2.337, 2.506, -7.193], [0.085, 5.099, -7.161], [2.404, 5.092, -7.147], [2.559, 3.8, -6.343], [2.568, 6.366, -6.352], [0.003, 3.806, -6.313], [2.566, 1.288, -6.31], [5.101, 6.385, -6.315], [5.108, 1.313, -6.275], [3.832, 6.386, -5.434], [3.836, 3.812, -5.415], [3.826, 1.298, -5.41], [1.273, 6.392, -5.425], [1.285, 1.274, -5.396], [1.279, 3.818, -5.376], [3.832, 5.104, -4.526], [3.828, -0.002, -4.52], [1.28, 7.66, -4.519], [1.281, 5.106, -4.517], [3.828, 2.559, -4.5], [1.285, 2.551, -4.494], [2.557, -0.001, -3.614], [2.559, 2.557, -3.597], [2.562, 5.109, -3.611], [5.106, -0.002, -3.614], [5.108, 2.556, -3.601], [5.105, 5.11, -3.611], [2.555, 1.278, -2.71], [2.555, 3.832, -2.71], [2.555, 6.387, -2.71], [5.11, 1.278, -2.71], [5.11, 3.832, -2.71], [5.11, 6.387, -2.71], [3.832, 6.387, -1.807], [3.832, 1.278, -1.807], [3.832, 3.832, -1.807], [1.278, 6.387, -1.807], [1.278, 1.278, -1.807], [1.278, 3.832, -1.807], [3.832, 7.665, -0.903], [3.832, 2.555, -0.903], [3.832, 5.11, -0.903], [1.278, 7.665, -0.903], [1.278, 2.555, -0.903], [1.278, 5.11, -0.903], [0.0, 5.11, 0.0], [0.0, 0.0, 0.0], [0.0, 2.555, 0.0], [2.555, 5.11, 0.0], [2.555, 0.0, 0.0], [2.555, 2.555, 0.0], [0.0, 6.387, 0.903], [0.0, 1.278, 0.903], [0.0, 3.832, 0.903], [2.555, 6.387, 0.903], [2.555, 1.278, 0.903], [2.555, 3.832, 0.903], [1.278, 3.832, 1.807], [1.278, 6.387, 1.807], [1.278, 1.278, 1.807], [3.832, 3.832, 1.807], [3.832, 6.387, 1.807], [3.832, 1.278, 1.807], [1.278, 5.11, 2.71], [1.278, 7.665, 2.71], [1.278, 2.555, 2.71], [3.832, 5.11, 2.71], [3.832, 7.665, 2.71], [3.832, 2.555, 2.71], [2.554, 2.556, 3.606], [2.559, 5.108, 3.605], [2.559, 0.002, 3.605], [0.001, 2.557, 3.622], [-0.004, 5.111, 3.616], [-0.004, -0.002, 3.624], [2.559, 1.277, 4.501], [2.558, 6.388, 4.499], [2.557, 3.834, 4.5], [-0.007, 1.276, 4.531], [5.11, 6.385, 4.527], [5.108, 3.838, 4.523], [1.293, 3.841, 5.402], [1.3, 6.39, 5.42], [1.296, 1.271, 5.406], [3.808, 1.277, 5.43], [3.816, 3.84, 5.421], [3.815, 6.385, 5.422], [1.298, 2.554, 6.265], [1.314, 5.131, 6.313], [1.307, 7.651, 6.33], [3.797, 0.015, 6.326], [3.818, 5.091, 6.327], [3.797, 2.564, 6.341], [0.019, 5.123, 7.199], [5.1, 0.004, 7.195], [0.037, 2.558, 7.192], [2.504, 2.58, 7.198], [2.568, 5.079, 7.259], [2.556, -0.022, 7.284], [4.999, 6.398, 8.004], [0.164, 3.833, 8.002], [0.082, 1.286, 8.008], [1.98, 3.827, 9.091], [1.821, 1.426, 9.161], [3.204, 6.313, 9.179], [0.821, 6.542, 9.54], [4.176, 1.126, 9.51], [4.448, 3.976, 9.589], [3.354, 2.68, 11.352], [1.594, 5.111, 11.373], [2.508, 0.069, 11.436], [0.798, 2.58, 11.506], [-0.038, 0.082, 11.493], [4.131, 5.358, 11.678], [5.052, 3.939, 13.57], [2.493, 3.925, 13.543], [1.649, 1.364, 13.557], [4.188, 1.416, 13.551], [3.292, 6.529, 13.626], [0.767, 6.471, 13.579], [3.322, 2.672, 15.636], [0.774, 2.646, 15.642], [5.02, 0.108, 15.62], [2.469, 0.118, 15.694], [1.628, 5.19, 15.64], [4.179, 5.213, 15.682], [1.618, 1.394, 17.736], [4.159, 1.405, 17.688], [3.329, 6.497, 17.792], [0.774, 6.498, 17.667], [5.054, 3.917, 17.743], [2.507, 3.919, 17.747]]}}, {"contact_face": "(100)", "contact_strains_percent": [-4.2, -4.2], "area_angstrom2": 32.6, "formula": "Al20B52N53Ru16", "electron_barrier_eV": 2.06, "hole_barrier_eV": 3.72, "interface_energy_J_per_m2": 3.85, "k_mesh": [6, 6, 1], "largest_force_eV_per_angstrom": 0.53, "relaxation_settled": false, "thickest_mixed_layer_angstrom": 0.0, "contact_atoms": 36, "contact_atoms_over_3.6_angstrom_from_the_semiconductors": 26, "structure_from_the_learned_potential": {"lattice_angstrom": [[2.555, 5.11, 0.0], [-5.11, 2.555, 0.0], [2.558, 1.292, 33.877]], "species": ["Al", "Al", "Al", "Al", "Ru", "Ru", "Ru", "Ru", "Al", "Al", "Al", "Al", "B", "N", "N", "N", "N", "B", "B", "B", "B", "B", "N", "N", "N", "N", "N", "B", "B", "B", "B", "B", "N", "N", "N", "N", "N", "B", "B", "B", "B", "B", "N", "N", "N", "N", "N", "B", "B", "B", "B", "B", "N", "N", "N", "N", "N", "B", "B", "B", "B", "B", "N", "N", "N", "N", "N", "B", "B", "B", "B", "B", "N", "N", "N", "N", "N", "B", "B", "B", "B", "B", "N", "N", "N", "N", "N", "B", "B", "B", "B", "B", "N", "N", "N", "N", "N", "B", "B", "B", "B", "B", "N", "N", "N", "N", "N", "B", "B", "B", "B", "B", "N", "N", "N", "N", "B", "Al", "Al", "Al", "Al", "Ru", "Ru", "Ru", "Ru", "Al", "Al", "Al", "Al", "Ru", "Ru", "Ru", "Ru", "Al", "Al", "Al", "Al", "Ru", "Ru", "Ru", "Ru"], "cartesian_positions_angstrom": [[0.665, 1.926, -14.714], [-1.918, 3.224, -14.709], [-0.674, 5.713, -14.713], [1.906, 4.412, -14.704], [-1.283, 1.265, -13.299], [-3.837, 2.543, -13.224], [-0.009, 3.818, -13.103], [-2.56, 5.094, -12.835], [-0.46, 5.752, -11.703], [0.45, 1.886, -11.7], [2.005, 4.641, -11.634], [-2.026, 2.985, -11.612], [-2.56, 5.108, -10.749], [-0.029, 6.317, -9.966], [0.026, 1.367, -9.954], [-2.658, 6.35, -9.927], [-2.455, 3.872, -9.922], [-1.279, 1.284, -9.184], [-1.219, 6.414, -9.07], [-3.894, 3.828, -9.066], [-1.539, 3.848, -8.814], [1.537, 3.83, -8.816], [1.272, 5.106, -8.137], [-1.283, 2.572, -8.133], [-3.836, 2.566, -8.13], [-1.262, 5.112, -8.103], [1.259, 2.567, -8.101], [-2.58, 2.548, -7.191], [0.014, 5.105, -7.195], [-5.093, 2.568, -7.195], [-0.017, 2.568, -7.194], [-2.558, 5.115, -7.149], [-0.009, 1.286, -6.316], [-2.552, 1.273, -6.316], [-0.002, 3.836, -6.3], [-2.564, 3.833, -6.3], [-2.552, 6.395, -6.3], [-1.28, 1.28, -5.397], [-1.273, 6.397, -5.394], [-1.278, 3.835, -5.391], [-3.842, 3.837, -5.393], [1.275, 3.838, -5.386], [-1.274, 5.117, -4.513], [-1.277, 2.559, -4.509], [-3.83, 2.56, -4.504], [1.278, 5.115, -4.504], [1.276, 2.557, -4.506], [0.0, 5.11, -3.598], [-2.551, 2.556, -3.596], [-2.551, 5.11, -3.601], [0.002, 0.001, -3.596], [0.0, 2.555, -3.597], [0.0, 6.387, -2.71], [-2.555, 3.832, -2.71], [-2.555, 6.387, -2.71], [0.0, 1.278, -2.71], [0.0, 3.832, -2.71], [1.278, 3.832, -1.807], [-1.278, 1.278, -1.807], [-1.278, 3.832, -1.807], [-1.278, 6.387, -1.807], [-3.832, 3.832, -1.807], [1.278, 5.11, -0.903], [-1.278, 2.555, -0.903], [-1.278, 5.11, -0.903], [-3.832, 2.555, -0.903], [-3.832, 5.11, -0.903], [-2.555, 5.11, 0.0], [0.0, 0.0, 0.0], [0.0, 2.555, 0.0], [0.0, 5.11, 0.0], [-2.555, 2.555, 0.0], [-2.555, 6.387, 0.903], [0.0, 1.278, 0.903], [0.0, 3.832, 0.903], [0.0, 6.387, 0.903], [-2.555, 3.832, 0.903], [-1.278, 3.832, 1.807], [-1.278, 6.387, 1.807], [-3.832, 3.832, 1.807], [1.278, 3.832, 1.807], [-1.278, 1.278, 1.807], [-1.278, 5.11, 2.71], [-3.832, 2.555, 2.71], [-3.832, 5.11, 2.71], [1.278, 5.11, 2.71], [-1.278, 2.555, 2.71], [-0.0, 2.55, 3.603], [0.002, 5.106, 3.602], [-2.555, 2.557, 3.6], [-2.556, 5.116, 3.6], [0.002, -0.0, 3.607], [-2.556, 3.843, 4.508], [0.007, 3.822, 4.513], [-0.0, 6.387, 4.518], [-0.001, 1.269, 4.528], [-2.551, 6.391, 4.531], [-1.276, 3.833, 5.357], [-1.28, 1.267, 5.407], [1.282, 3.81, 5.408], [-3.832, 3.856, 5.408], [-1.27, 6.4, 5.412], [-1.277, 2.538, 6.311], [-1.275, 5.129, 6.318], [1.272, 5.113, 6.345], [-3.827, 5.113, 6.348], [-3.82, 2.55, 6.345], [-0.006, 4.854, 7.028], [-2.543, 2.816, 7.02], [0.019, 2.498, 7.289], [-2.569, 5.166, 7.284], [-5.106, 2.552, 7.401], [-0.032, 3.937, 8.14], [-2.512, 3.73, 8.131], [-0.08, 1.302, 8.175], [-2.468, 6.352, 8.169], [-1.274, 3.833, 8.962], [0.829, 4.375, 9.837], [-3.384, 3.299, 9.826], [-1.928, 5.934, 9.912], [-0.623, 1.734, 9.913], [-1.276, 3.835, 11.043], [-2.552, 1.282, 11.314], [-3.831, 5.111, 11.434], [-5.106, 2.557, 11.508], [-3.15, 3.19, 12.918], [0.597, 4.479, 12.915], [-1.892, 5.72, 12.922], [-0.66, 1.947, 12.923], [-5.11, 2.556, 14.494], [-2.555, 1.278, 14.488], [-3.832, 5.112, 14.482], [-1.276, 3.834, 14.473], [-0.634, 1.918, 16.043], [-3.198, 3.199, 16.042], [0.641, 4.468, 16.045], [-1.922, 5.749, 16.044], [-5.11, 2.556, 17.606], [-2.556, 1.279, 17.609], [-3.834, 5.11, 17.598], [-1.28, 3.832, 17.598]]}, "structure_relaxed_in_r2scan": {"lattice_angstrom": [[2.555, 5.11, 0.0], [-5.11, 2.555, 0.0], [2.561, 1.298, 34.076]], "species": ["Al", "Al", "Al", "Al", "Ru", "Ru", "Ru", "Ru", "Al", "Al", "Al", "Al", "B", "N", "N", "N", "N", "B", "B", "B", "B", "B", "N", "N", "N", "N", "N", "B", "B", "B", "B", "B", "N", "N", "N", "N", "N", "B", "B", "B", "B", "B", "N", "N", "N", "N", "N", "B", "B", "B", "B", "B", "N", "N", "N", "N", "N", "B", "B", "B", "B", "B", "N", "N", "N", "N", "N", "B", "B", "B", "B", "B", "N", "N", "N", "N", "N", "B", "B", "B", "B", "B", "N", "N", "N", "N", "N", "B", "B", "B", "B", "B", "N", "N", "N", "N", "N", "B", "B", "B", "B", "B", "N", "N", "N", "N", "N", "B", "B", "B", "B", "B", "N", "N", "N", "N", "B", "Al", "Al", "Al", "Al", "Ru", "Ru", "Ru", "Ru", "Al", "Al", "Al", "Al", "Ru", "Ru", "Ru", "Ru", "Al", "Al", "Al", "Al", "Ru", "Ru", "Ru", "Ru"], "cartesian_positions_angstrom": [[0.784, 1.978, -14.756], [-1.976, 3.31, -14.766], [-0.778, 5.701, -14.769], [1.936, 4.287, -14.748], [-1.28, 1.263, -13.537], [-3.848, 2.547, -13.257], [-0.016, 3.819, -13.135], [-2.558, 5.093, -12.822], [-0.445, 5.775, -11.752], [0.432, 1.872, -11.744], [1.996, 4.612, -11.682], [-2.025, 3.018, -11.67], [-2.556, 5.104, -10.769], [-0.025, 6.292, -9.987], [0.02, 1.38, -9.975], [-2.648, 6.34, -9.929], [-2.468, 3.871, -9.928], [-1.281, 1.272, -9.231], [-1.227, 6.405, -9.119], [-3.889, 3.822, -9.112], [-1.533, 3.843, -8.848], [1.528, 3.823, -8.849], [1.277, 5.093, -8.137], [-1.28, 2.57, -8.142], [-3.827, 2.555, -8.142], [-1.267, 5.105, -8.111], [1.266, 2.563, -8.109], [-2.566, 2.546, -7.228], [0.009, 5.092, -7.227], [-5.092, 2.563, -7.233], [-0.011, 2.573, -7.231], [-2.556, 5.108, -7.184], [-0.004, 1.289, -6.338], [-2.552, 1.266, -6.335], [0.002, 3.831, -6.307], [-2.563, 3.833, -6.309], [-2.546, 6.384, -6.315], [-1.279, 1.28, -5.427], [-1.27, 6.387, -5.413], [-1.275, 3.83, -5.415], [-3.839, 3.832, -5.414], [1.278, 3.838, -5.415], [-1.276, 5.107, -4.51], [-1.276, 2.556, -4.511], [-3.832, 2.556, -4.5], [1.275, 5.114, -4.514], [1.274, 2.558, -4.51], [0.002, 5.11, -3.612], [-2.55, 2.554, -3.608], [-2.554, 5.11, -3.612], [-0.007, 0.0, -3.611], [-0.002, 2.556, -3.609], [0.0, 6.387, -2.71], [-2.555, 3.832, -2.71], [-2.555, 6.387, -2.71], [0.0, 1.278, -2.71], [0.0, 3.832, -2.71], [1.278, 3.832, -1.807], [-1.278, 1.278, -1.807], [-1.278, 3.832, -1.807], [-1.278, 6.387, -1.807], [-3.832, 3.832, -1.807], [1.278, 5.11, -0.903], [-1.278, 2.555, -0.903], [-1.278, 5.11, -0.903], [-3.832, 2.555, -0.903], [-3.832, 5.11, -0.903], [-2.555, 5.11, 0.0], [0.0, 0.0, 0.0], [0.0, 2.555, 0.0], [0.0, 5.11, 0.0], [-2.555, 2.555, 0.0], [-2.555, 6.387, 0.903], [0.0, 1.278, 0.903], [0.0, 3.832, 0.903], [0.0, 6.387, 0.903], [-2.555, 3.832, 0.903], [-1.278, 3.832, 1.807], [-1.278, 6.387, 1.807], [-3.832, 3.832, 1.807], [1.278, 3.832, 1.807], [-1.278, 1.278, 1.807], [-1.278, 5.11, 2.71], [-3.832, 2.555, 2.71], [-3.832, 5.11, 2.71], [1.278, 5.11, 2.71], [-1.278, 2.555, 2.71], [0.001, 2.552, 3.609], [0.003, 5.112, 3.602], [-2.558, 2.558, 3.602], [-2.555, 5.114, 3.606], [0.0, -0.001, 3.613], [-2.555, 3.842, 4.504], [0.004, 3.828, 4.502], [0.001, 6.388, 4.502], [-0.003, 1.273, 4.517], [-2.555, 6.388, 4.52], [-1.277, 3.834, 5.375], [-1.288, 1.264, 5.423], [1.286, 3.806, 5.431], [-3.84, 3.852, 5.423], [-1.267, 6.403, 5.419], [-1.286, 2.547, 6.303], [-1.273, 5.123, 6.305], [1.269, 5.101, 6.333], [-3.828, 5.104, 6.343], [-3.821, 2.562, 6.332], [-0.007, 4.849, 7.029], [-2.548, 2.808, 7.036], [0.015, 2.498, 7.3], [-2.569, 5.174, 7.314], [-5.107, 2.559, 7.424], [-0.042, 3.919, 8.112], [-2.513, 3.744, 8.115], [-0.099, 1.303, 8.169], [-2.452, 6.374, 8.178], [-1.276, 3.832, 8.958], [0.806, 4.359, 9.858], [-3.344, 3.292, 9.871], [-1.944, 5.951, 9.945], [-0.588, 1.723, 9.94], [-1.273, 3.836, 11.012], [-2.538, 1.273, 11.332], [-3.818, 5.108, 11.445], [-5.112, 2.56, 11.735], [-3.044, 3.213, 12.952], [0.484, 4.413, 12.948], [-1.842, 5.628, 12.961], [-0.679, 2.08, 12.953], [-5.136, 2.574, 14.296], [-2.47, 1.239, 14.598], [-3.813, 5.104, 14.585], [-1.322, 3.86, 14.649], [-0.57, 1.945, 16.156], [-3.266, 3.167, 16.103], [0.657, 4.407, 16.156], [-1.935, 5.829, 16.104], [-5.13, 2.567, 17.695], [-2.503, 1.259, 17.617], [-3.79, 5.095, 17.971], [-1.381, 3.887, 17.648]]}}], "notes_on_the_results": {"notes": ["the relaxation of cell 2 stopped before it had settled, so those values aren't a fully relaxed interface's", "the search could add or remove atoms at the chemical potentials given, as if from a reservoir, and the interface energy includes what that gained; had the two crystals been their only source, with pure elements left over, the same cells would give 4.60 J/m², or less if those elements reacted in turn"]}, "run_times": ["structure search with the learned potential PET-MAD, 3 runs (139 to 149 atoms): 986 to 1,174 s each on 16 vCPUs (AMD EPYC, Intel Xeon).", "r²SCAN relaxation in our DFT code, 2 runs (141 to 149 atoms): 264 to 447 s each on 16 vCPUs (AMD EPYC).", "r²SCAN single point in our DFT code (149 atoms): 501 s on 16 vCPUs (Intel Xeon).", "r²SCAN single point in our DFT code (141 atoms): 111 s on 16 vCPUs (AMD EPYC)."]}